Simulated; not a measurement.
{"material": "amorphous SiO₂/largely crystalline HfO₂ with an oxide layer of 50% Rb and 50% Ta", "family": "dipole layers between amorphous silica and largely crystalline hafnia", "design": {"dopant": "Rb", "codopant": "Ta", "share": 50}, "added_cations_1e14_per_cm2": {"Rb": 3.63, "Ta": 3.63}, "method": "Learned potentials made this structure. NEP89 quenched the two films, and PET-MAD relaxed them, and then, with every mass set to 25 u, melted the middle of the stack at 5000 K, held it at 3200 K for 4.5 ps, cooled it to 1400 K in 9 ps and then to 100 K, and relaxed it. r²SCAN at 500 eV (PAW, Γ point, dipole correction) then relaxed it for up to 12 steps, towards 0.12 eV/Å. Atoms tagged 0 stayed where the potentials put them, and those tagged 2 moved as one body. The undoped stacks' and crystalline oxides' values were calculated beforehand in the DFT code, with the same PAW files. A threshold shift is the vacuum step of a blank, which is the same stack with a layer of HfO₂, less this stack's.", "check_against_measurements": "This method missed its check: for six elements, differences between mean shifts were 0.32 V off, where 0.25 was allowed and predicting no change gives 0.44. That supports a large change's direction, and not its size. The other quantities are unchecked. No measured shift was compared for Rb.", "limits": "There is no silicon channel, gate metal or fixed charge, and the layer was put at the interface by hand. The potentials have no explicit long-range electrostatics. PET-MAD's energies favour large dipoles more than r²SCAN's do, so it probably exaggerates differences between layers. The slab's free faces can set its gap. The melt's height is fixed by an assumed volume for each oxide, which the added thickness mostly repeats.", "note": "This is one small glass. Its step scatters from glass to glass by 0.6 to 1.2 V, depending on the layer, so only the mean of many is a prediction. A state's shares are as the DFT code divides it among the atoms, and another division would give other shares.", "zero_of_the_shifts": "The blank only adds HfO₂ to HfO₂, which should shift nothing, yet its vacuum step lies 0.26 ± 0.05 V from that of the stack with no layer, for an unknown cause. So the zero of these shifts is unsure by about that much, and those from the blank were mostly more negative than the measured ones.", "threshold_shift_of_all_cells_V": {"mean": -1.18, "standard_error": 0.084, "cells": 128, "mean_from_the_stack_with_no_layer": -0.916}, "r2SCAN": {"vacuum_step_hafnia_less_silica_eV": 0.081, "slab_gap_eV": 3.887, "highest_filled_state_shares": {"O": 0.95, "Si": 0.0, "Hf": 0.05, "Rb": 0.0, "Ta": 0.0}, "lowest_empty_state_shares": {"O": 0.6, "Si": 0.37, "Hf": 0.0, "Rb": 0.02, "Ta": 0.0}, "threshold_shift_V": -1.046, "largest_force_left_eV_per_angstrom": 0.1, "dopants": {"Rb": {"effective_coordination_number": 5.75, "oxygen_bond_angstrom": 2.973, "share_of_its_oxygens_on_Si": 0.62, "share_of_its_oxygens_on_Hf": 0.62}, "Ta": {"effective_coordination_number": 5.04, "oxygen_bond_angstrom": 1.938, "share_of_its_oxygens_on_Si": 0.16, "share_of_its_oxygens_on_Hf": 0.84}}, "Si_O_Si_bridges": 43, "oxygens_on_one_Si": 11, "O_O_bonds": 0}, "HSE06_on_that_structure": {"vacuum_step_hafnia_less_silica_eV": 0.01, "slab_gap_eV": 4.846}, "structure_from_the_learned_potentials": {"cell_angstrom": [10.5, 10.5, 30.0], "elements": "O Si Si Si O O O Si O O O O O O O Si O O Si Si O O Si O O Si O O Si O Si O Si O Si O O O Si O O O O O Si Si O O O Si O O O O Si O O Si O O O O O Si O Si O Si Si Si O O O O Hf O O O Hf Hf O Hf O Hf Hf O O Hf O O O O Hf O O O O Hf Hf O O O Hf O O Hf O O O O Hf O Hf Hf O O Hf Hf Hf O O O O O O O O O Hf O O Hf Hf Hf Hf O O O O Hf O O O O O O O O O Rb Rb O Ta O O O Rb Ta O Ta Ta O Rb O", "tags": "00010101100101010011101101110001011110000001000010010101011110101100010112121211111222221212111212222222112122211212121121221211112122121122211111111111111111111111", "positions_angstrom": [[7.743, 0.365, 5.766], [9.655, 6.299, 8.384], [7.18, 1.645, 6.641], [8.852, 6.457, 11.185], [1.966, 5.513, 5.968], [2.698, 4.141, 9.838], [10.245, 7.582, 7.599], [2.048, 8.409, 10.236], [1.514, 1.318, 11.366], [6.762, 8.245, 5.571], [7.498, 1.3, 8.219], [9.637, 0.388, 10.294], [8.402, 5.485, 7.734], [7.982, 0.989, 12.443], [0.429, 5.288, 8.306], [10.267, 8.62, 12.49], [3.124, 0.401, 6.992], [3.268, 7.054, 7.73], [1.296, 6.931, 17.087], [2.095, 5.365, 10.743], [7.323, 6.711, 11.598], [9.973, 4.476, 6.014], [6.616, 6.677, 13.054], [5.167, 7.315, 12.593], [5.882, 6.712, 7.559], [10.074, 3.884, 11.498], [9.974, 6.95, 12.199], [7.125, 10.208, 10.345], [1.796, 0.036, 7.862], [5.55, 1.588, 6.441], [4.544, 6.226, 8.317], [0.975, 8.877, 11.354], [3.195, 3.532, 8.409], [9.142, 7.012, 9.709], [1.492, 0.767, 12.935], [10.466, 0.073, 12.996], [7.505, 2.502, 14.661], [1.057, 1.199, 8.757], [6.973, 10.341, 8.768], [4.412, 6.795, 5.432], [4.245, 4.676, 7.934], [9.366, 8.758, 5.58], [4.045, 2.17, 8.517], [7.285, 7.644, 14.138], [7.913, 9.271, 6.16], [8.308, 4.665, 6.337], [7.144, 5.593, 5.533], [2.264, 9.379, 8.908], [0.927, 4.745, 11.62], [2.872, 6.86, 6.152], [5.365, 10.351, 8.41], [4.871, 6.413, 9.9], [7.734, 9.245, 7.809], [3.521, 8.403, 10.969], [6.051, 6.814, 5.947], [10.221, 2.868, 10.252], [7.751, 3.126, 6.311], [8.446, 10.467, 11.301], [1.29, 8.544, 17.099], [2.717, 6.37, 16.571], [3.249, 5.83, 11.807], [1.903, 3.441, 7.397], [8.875, 4.843, 10.995], [0.908, 4.65, 6.874], [1.765, 6.794, 9.979], [4.257, 6.998, 11.299], [0.64, 10.018, 6.891], [0.274, 8.526, 6.4], [4.538, 0.976, 7.559], [0.394, 1.406, 10.201], [1.712, 7.989, 5.762], [8.781, 9.031, 11.918], [8.229, 6.905, 17.149], [2.225, 5.79, 22.747], [7.36, 7.297, 18.924], [10.198, 2.295, 22.54], [3.061, 1.75, 19.803], [2.226, 9.29, 22.75], [9.783, 1.855, 20.506], [10.344, 6.044, 20.343], [5.465, 4.614, 16.039], [9.461, 5.144, 17.151], [3.782, 7.579, 20.253], [3.692, 9.289, 24.147], [6.356, 0.546, 23.045], [7.472, 2.297, 22.748], [4.944, 5.795, 22.563], [6.356, 7.544, 23.046], [3.262, 5.026, 18.834], [4.987, 0.543, 24.52], [0.631, 6.109, 18.375], [7.802, 4.046, 24.564], [8.992, 7.55, 15.236], [5.957, 5.81, 18.896], [8.152, 2.562, 19.697], [7.469, 9.296, 22.75], [0.151, 6.497, 16.002], [3.692, 2.289, 24.147], [8.949, 2.294, 24.128], [10.241, 7.545, 24.495], [7.8, 0.547, 24.563], [10.197, 5.794, 22.54], [3.691, 5.789, 24.145], [4.944, 9.295, 22.564], [9.023, 7.724, 19.973], [10.203, 9.388, 20.446], [2.544, 7.539, 24.564], [6.204, 8.878, 18.705], [2.544, 4.039, 24.563], [4.987, 7.541, 24.52], [1.112, 0.54, 23.028], [2.841, 3.682, 15.228], [9.292, 1.636, 13.919], [1.112, 4.039, 23.025], [5.459, 2.811, 18.611], [2.543, 0.539, 24.568], [4.844, 2.306, 20.467], [8.949, 5.793, 24.128], [7.026, 3.962, 19.006], [0.882, 4.318, 20.824], [10.242, 4.041, 24.496], [9.124, 9.235, 16.25], [10.239, 0.544, 24.496], [4.987, 4.043, 24.521], [6.342, 7.509, 20.932], [4.945, 2.296, 22.564], [0.858, 0.489, 20.974], [0.473, 2.59, 19.081], [5.138, 9.0, 20.403], [1.785, 0.741, 16.466], [2.226, 2.288, 22.749], [4.506, 5.71, 20.399], [1.111, 7.54, 23.025], [8.948, 9.294, 24.128], [3.653, 4.63, 16.841], [7.471, 5.795, 22.748], [6.473, 5.131, 13.523], [8.762, 5.259, 19.186], [7.802, 7.544, 24.562], [6.356, 4.045, 23.046], [10.197, 9.294, 22.54], [0.123, 3.705, 16.352], [9.867, 1.166, 15.804], [5.658, 0.487, 20.816], [10.255, 10.371, 18.567], [0.898, 7.625, 20.909], [8.75, 0.161, 20.691], [9.613, 3.271, 12.881], [2.759, 10.476, 13.355], [2.718, 7.904, 14.251], [5.328, 10.317, 12.831], [1.083, 2.015, 13.969], [7.096, 4.232, 15.19], [6.097, 4.076, 20.9], [3.515, 3.943, 20.934], [7.801, 3.91, 17.061], [7.322, 0.702, 17.623], [2.173, 3.358, 19.483], [8.604, 5.374, 15.142], [0.202, 10.169, 16.823], [1.478, 2.543, 15.85], [2.495, 3.096, 17.545], [6.444, 3.625, 10.641], [10.458, 8.374, 14.078]]}, "structure_after_r2SCAN": {"cell_angstrom": [10.5, 10.5, 30.0], "elements": "O Si Si Si O O O Si O O O O O O O Si O O Si Si O O Si O O Si O O Si O Si O Si O Si O O O Si O O O O O Si Si O O O Si O O O O Si O O Si O O O O O Si O Si O Si Si Si O O O O Hf O O O Hf Hf O Hf O Hf Hf O O Hf O O O O Hf O O O O Hf Hf O O O Hf O O Hf O O O O Hf O Hf Hf O O Hf Hf Hf O O O O O O O O O Hf O O Hf Hf Hf Hf O O O O Hf O O O O O O O O O Rb Rb O Ta O O O Rb Ta O Ta Ta O Rb O", "tags": "00010101100101010011101101110001011110000001000010010101011110101100010112121211111222221212111212222222112122211212121121221211112122121122211111111111111111111111", "positions_angstrom": [[7.743, 0.365, 5.766], [9.655, 6.299, 8.384], [7.18, 1.645, 6.641], [8.897, 6.421, 11.197], [1.966, 5.513, 5.968], [2.702, 4.128, 9.843], [10.245, 7.582, 7.599], [2.081, 8.396, 10.242], [1.546, 1.239, 11.393], [6.762, 8.245, 5.571], [7.498, 1.3, 8.219], [9.642, 0.415, 10.339], [8.402, 5.485, 7.734], [8.019, 0.897, 12.523], [0.429, 5.288, 8.306], [10.299, 8.596, 12.498], [3.124, 0.401, 6.992], [3.268, 7.054, 7.73], [1.372, 6.854, 17.153], [2.15, 5.351, 10.773], [7.385, 6.622, 11.688], [9.973, 4.476, 6.014], [6.656, 6.65, 13.131], [5.227, 7.308, 12.607], [5.882, 6.712, 7.559], [10.167, 3.862, 11.522], [10.051, 6.927, 12.159], [7.141, 10.215, 10.348], [1.796, 0.036, 7.862], [5.55, 1.588, 6.441], [4.544, 6.226, 8.317], [1.003, 8.861, 11.35], [3.195, 3.532, 8.409], [9.12, 6.99, 9.711], [1.548, 0.67, 12.958], [10.516, -0.034, 13.028], [7.614, 2.479, 14.673], [1.057, 1.199, 8.757], [6.973, 10.341, 8.768], [4.412, 6.795, 5.432], [4.245, 4.676, 7.934], [9.366, 8.758, 5.58], [4.045, 2.17, 8.517], [7.333, 7.636, 14.201], [7.913, 9.271, 6.16], [8.308, 4.665, 6.337], [7.144, 5.593, 5.533], [2.264, 9.379, 8.908], [1.014, 4.723, 11.698], [2.872, 6.86, 6.152], [5.365, 10.351, 8.41], [4.899, 6.438, 9.887], [7.734, 9.245, 7.809], [3.554, 8.394, 10.971], [6.051, 6.814, 5.947], [10.338, 2.875, 10.262], [7.751, 3.126, 6.311], [8.456, 10.425, 11.321], [1.396, 8.468, 17.133], [2.79, 6.298, 16.634], [3.323, 5.821, 11.812], [1.903, 3.441, 7.397], [8.964, 4.809, 11.01], [0.908, 4.65, 6.874], [1.801, 6.771, 9.998], [4.317, 7.006, 11.301], [0.64, 10.018, 6.891], [0.274, 8.526, 6.4], [4.538, 0.976, 7.559], [0.435, 1.385, 10.227], [1.712, 7.989, 5.762], [8.81, 8.977, 11.895], [8.348, 6.904, 17.271], [2.379, 5.611, 22.871], [7.484, 7.14, 19.094], [10.352, 2.116, 22.664], [3.221, 1.593, 19.841], [2.38, 9.112, 22.874], [10.016, 1.733, 20.628], [10.471, 5.895, 20.47], [5.491, 4.402, 16.117], [9.532, 5.117, 17.248], [3.905, 7.384, 20.376], [3.845, 9.11, 24.271], [6.51, 0.368, 23.169], [7.625, 2.119, 22.872], [5.097, 5.617, 22.687], [6.51, 7.366, 23.17], [3.424, 4.846, 18.879], [5.14, 0.364, 24.644], [0.728, 6.043, 18.45], [7.956, 3.868, 24.688], [9.044, 7.512, 15.323], [6.102, 5.64, 19.028], [8.425, 2.538, 19.859], [7.622, 9.117, 22.874], [0.217, 6.453, 16.068], [3.845, 2.11, 24.271], [9.102, 2.116, 24.252], [10.394, 7.366, 24.619], [7.954, 0.369, 24.687], [10.351, 5.615, 22.664], [3.844, 5.611, 24.269], [5.097, 9.116, 22.688], [9.149, 7.575, 20.155], [10.346, 9.237, 20.572], [2.697, 7.36, 24.688], [6.305, 8.698, 18.851], [2.697, 3.861, 24.687], [5.141, 7.362, 24.645], [1.266, 0.361, 23.152], [2.795, 3.638, 15.242], [9.397, 1.567, 13.965], [1.265, 3.861, 23.15], [5.716, 2.53, 18.778], [2.697, 0.36, 24.692], [4.98, 2.119, 20.595], [9.102, 5.615, 24.252], [7.17, 3.806, 19.152], [1.002, 4.119, 20.897], [10.396, 3.862, 24.62], [9.221, 9.243, 16.257], [10.393, 0.366, 24.62], [5.141, 3.864, 24.646], [6.459, 7.334, 21.06], [5.098, 2.118, 22.688], [1.042, 0.306, 21.084], [0.667, 2.382, 19.127], [5.242, 8.823, 20.539], [1.889, 0.647, 16.506], [2.38, 2.11, 22.874], [4.646, 5.538, 20.517], [1.265, 7.362, 23.15], [9.101, 9.115, 24.252], [3.668, 4.526, 16.851], [7.624, 5.616, 22.873], [6.483, 5.133, 13.677], [8.871, 5.183, 19.269], [7.955, 7.365, 24.686], [6.51, 3.866, 23.17], [10.35, 9.116, 22.664], [0.184, 3.668, 16.464], [10.025, 1.171, 15.866], [5.799, 0.307, 20.937], [10.388, 10.188, 18.654], [1.04, 7.444, 21.024], [8.934, 0.06, 20.783], [9.662, 3.173, 12.86], [2.801, 10.349, 13.372], [2.646, 7.654, 14.192], [5.455, 10.198, 13.418], [1.139, 1.916, 13.99], [7.172, 4.159, 15.319], [6.23, 3.901, 21.019], [3.64, 3.779, 21.018], [7.87, 3.866, 17.15], [7.517, 0.489, 18.004], [2.334, 3.202, 19.542], [8.637, 5.362, 15.244], [0.324, 10.084, 16.901], [1.486, 2.455, 15.929], [2.598, 2.959, 17.566], [6.623, 3.3, 11.425], [10.466, 8.271, 14.084]]}, "run_times": ["melt and quench of 2 cells with the learned potential PET-MAD, 64 runs (164 atoms): 2,657 to 6,683 s each on 4 vCPUs (AMD EPYC, Intel Xeon).", "r²SCAN relaxation, 128 runs (164 atoms): 102 to 1,099 s each on 16 vCPUs (AMD EPYC, Intel Xeon).", "HSE06 single point, 4 runs (164 atoms): 450 to 1,037 s each on 16 vCPUs (AMD EPYC, Intel Xeon)."]}